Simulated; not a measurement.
{"formula": "Na2ZnAsH", "space_group": "P2_1/m", "property": "electric field gradients and quadrupole couplings", "method": {"name": "r²SCAN", "program": "dft", "known_error": "In our tests on 74 crystals, 83 quadrupole couplings of various elements lay typically 10% from the measured ones, and within 25% four times in five, though small ones can be far off."}, "notes": ["The gradients are for atoms at rest. Vzz is the tensor's principal value of largest size. A coupling is the size of eQVzz/h, for the isotope's tabulated quadrupole moment Q (Stone, IAEA, INDC(NDS)-0833, 2021). A site's number counts its element's sites in the structure's order.", "Our tests had no ²H.", "The remaining notes are on the crystal's structure and ground state.", "The gap in r²SCAN is typically 20 to 30% too narrow, by our tests."], "caution": "Some of these results are doubtful; see the notes after them.", "values": {"sites": {"Na1": {"Vzz_1e21_V_per_m2": -0.76, "asymmetry": 0.88, "isotope": "23Na", "quadrupole_coupling_size_MHz": 1.91, "highest_NQR_line_MHz": 1.07}, "Na2": {"Vzz_1e21_V_per_m2": -0.42, "asymmetry": 0.39, "isotope": "23Na", "quadrupole_coupling_size_MHz": 1.05, "highest_NQR_line_MHz": 0.538}, "Zn": {"Vzz_1e21_V_per_m2": 4.25, "asymmetry": 0.29, "isotope": "67Zn", "quadrupole_coupling_size_MHz": 12.5, "highest_NQR_line_MHz": 3.7}, "As": {"Vzz_1e21_V_per_m2": -4.66, "asymmetry": 0.39, "Vzz_axis": "at 73° to its shortest bond (to Zn)", "isotope": "75As", "quadrupole_coupling_size_MHz": 35.0, "highest_NQR_line_MHz": 18.0}, "H": {"Vzz_1e21_V_per_m2": 0.55, "asymmetry": 0.06, "isotope": "2H", "quadrupole_coupling_size_MHz": 0.038, "highest_NQR_line_MHz": 0.029}}}, "structure": {"cell": {"a": 6.328, "b": 4.128, "c": 7.265, "beta": 107.87}, "sites": [["Na", "2e", 0.1181, 0.25, 0.3796], ["Na", "2e", 0.2593, 0.25, 0.9527], ["Zn", "2e", 0.5801, 0.25, 0.6736], ["As", "2e", 0.638, 0.25, 0.3198], ["H", "2e", 0.8445, 0.25, 0.829]], "relaxed_in": "r²SCAN", "starting_structure": "a calculated one from the Alexandria database"}, "ground_state": {"method": "r²SCAN", "program": "dft", "energy_above_hull_meV_per_atom": 0, "magnetic_order": "none"}, "notes_on_the_results": {"notes": ["By Löwdin's projections, As's p orbital along the axis of Vzz holds 1.65 electrons, and the two across it 1.58 each on average. These counts move charge from anions to cations, so they compare only between sites with like neighbours, and to about 0.03 electron. In our tests an imbalance of under 0.2 electron followed the gradient poorly.", "Where the asymmetry is near 1, Vzz's sign and axis say little."]}, "run_times": {"this_property": ["r²SCAN single point with electric field gradients (10 atoms, 210 k-points): 15 s on 4 vCPUs (Intel Xeon).", "r²SCAN single point (10 atoms, 210 k-points): 26 s on 4 vCPUs (Intel Xeon).", "Together these used 2.7 vCPU-minutes."]}}